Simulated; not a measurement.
{"formula": "KGeH2", "space_group": "P1", "property": "Bader charges", "method": {"name": "r²SCAN, with Bader's analysis of the density", "program": "our DFT code", "known_error": "In our tests on over 100 crystals, our DFT code's and VASP's mean charges of an element differed by 0.01 e in the median, and by about 0.3 e at most, in perchlorates, where our DFT code's match a calculation with all the electrons."}, "notes": ["A Bader charge is not an oxidation state: in a salt it's usually smaller, and in an alloy it also counts how the atoms share the space.", "Our own script averages the atoms' charges, and gives any maximum of the density on a bond between two like atoms of a non-metal or metalloid to those atoms.", "The remaining notes are on the crystal's structure and ground state.", "The gap in r²SCAN is typically 20 to 30% too narrow, by our tests."], "structure": {"cell": {"a": 4.814, "b": 5.217, "c": 6.727, "alpha": 99.18, "beta": 108.88, "gamma": 90.72}, "sites": [["K", "1a", 0, 0, 0], ["K", "1a", 0.246, 0.456, 0.5258], ["Ge", "1a", 0.5541, 0.5775, 0.0884], ["Ge", "1a", 0.7266, 0.9152, 0.434], ["H", "1a", 0.3992, 0.9508, 0.4392], ["H", "1a", 0.5045, 0.3253, 0.1815], ["H", "1a", 0.7791, 0.7125, 0.599], ["H", "1a", 0.8828, 0.5083, 0.1014]], "relaxed_in": "r²SCAN", "starting_structure": "a calculated one from the Alexandria database"}, "values": {"mean_charges_e": {"K": 0.82, "Ge": 0.11, "H": -0.47}, "mean_basin_volumes_Å3": {"K": 23.0, "Ge": 32.0, "H": 11.7}}, "ground_state": {"method": "r²SCAN", "program": "our DFT code", "energy_above_hull_meV_per_atom": 13, "magnetic_order": "none"}, "run_times": {"this_property": ["Our DFT code, r²SCAN single point with Bader charges (8 atoms, 280 k-points): 5 s on 16 vCPUs (AMD EPYC)."]}}